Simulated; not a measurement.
{"formula": "Nb2Ir2GaSb", "space_group": "I-42d", "property": "point defect", "of": {"defect": "Ga vacancy"}, "method": {"name": "r²SCAN supercell at one k-point, searched from several starting structures in PBEsol, corrected for its size, and set against HSE06's band edges", "program": "VASP 6.6.1, with our DFT code for the band edges and the permittivity, and pydefect 0.10.1 for the correction"}, "notes": ["Charges from +3 to −3 were calculated, in a supercell of 60 atoms whose images lie 11.4 Å apart. There, at one mean-value k-point, away from Γ, VASP relaxed 17 defect structures with PBEsol, and then, with r²SCAN, the best at each charge that the defect held. A relaxation stops, often at its first step in the second functional, once it is predicted to gain under 4 meV more in the first or 8 meV in the second, and that gain is counted. One that runs out of steps may have up to 50 meV left. The size correction (after Kumagai and Oba) uses a static permittivity of 28, from our DFT code's perturbation theory with r²SCAN. That functional gives this crystal a direct gap of only 0.55 eV, so the permittivity is a rough one, from a coarse k-mesh that avoids the points of high symmetry.", "Each charge's spin was chosen at a k-point that splits degenerate levels, and in PBEsol unless another came close there, so a higher one may be the true one.", "The remaining notes are on the crystal's structure and ground state.", "In an intermetallic compound, boride, carbide or silicide of a transition metal, the gap in r²SCAN can be too wide as well as too narrow."], "caution": "Some of these results are doubtful; see the notes after them.", "structure": {"cell": {"a": 6.107, "c": 12.198}, "sites": [["Nb", "8c", 0, 0, 0.2445], ["Ir", "8d", 0.2458, 0.25, 0.125], ["Ga", "4a", 0, 0, 0], ["Sb", "4b", 0, 0, 0.5]], "relaxed_in": "r²SCAN", "starting_structure": "a calculated one from the Open Quantum Materials Database"}, "values": {"host_band_gap_eV": 0.97, "stable_charges": null, "transition_levels": [{"charges": "+2/+1", "above_valence_band_eV": 0.38, "below_conduction_band_eV": 0.6}, {"charges": "+1/0", "above_valence_band_eV": null, "below_conduction_band_eV": null}], "formation_energy_with_fermi_level_at_valence_band_top_eV": {"+2": 2.81, "+1": 3.18, "0": null}, "formation_energy_with_fermi_level_in_mid_gap_eV": 3.67, "growth_for_these_energies": {"favours_the_defect": "most", "chemical_potentials_from_elements_at_0_K_eV": {"Ga": -1.12}, "in_equilibrium_with": ["solid Nb₃Ir from the Materials Project", "solid Nb₄Ir₅Sb₅ from OQMD", "solid NbIr from the Materials Project"]}, "opposite_growth": {"chemical_potentials_from_elements_at_0_K_eV": {"Ga": -0.22}, "in_equilibrium_with": ["solid Ir₄Ga₉ (structure by analogy)", "solid Nb₅Ga₁₃ from the Materials Project", "solid GaSb from the Materials Project"], "adds_to_formation_energy_eV": 0.9}, "unpaired_electrons": {"+2": 1, "+1": null}, "capture_of_a_carrier": {"charge_before": 2, "captures": "electron", "zero_phonon_line_eV": 0.6, "relaxation_energy_eV": 0.08, "mean_phonon_energy_meV": null, "huang_rhys_factor": null, "classical_barrier_to_nonradiative_capture_eV": null, "emission_peak_if_radiative_eV": 0.52, "emission_width_at_300_K_eV": 0.15}}, "ground_state": {"method": "r²SCAN", "program": "our DFT code", "energy_above_hull_meV_per_atom": 0, "magnetic_order": "none"}, "notes_on_the_results": {"notes": ["Aligned by the mean electrostatic potential, HSE06's valence-band top lies 0.26 eV below r²SCAN's, and its conduction-band bottom 0.17 eV above r²SCAN's, whose gap is 0.54 eV with the supercell's settings. These values leave out spin–orbit coupling, which narrows the ground state's gap by 0.02 eV. Unless it is said below, a deep level stays put while those edges move, so its depth changes by that edge's shift.", "The level (+1/0) isn't settled: at a charge of 0, not every starting structure settled in the search for a distortion that traps its electron. Whatever that state's energy, the charges +1 and −1 cross 0.61 eV above the valence-band top and 0.36 eV below the conduction-band bottom, so the donor level is at least that deep.", "At a charge of +1, its 4 nearest Ir (at first 2.63 Å away) move by under 0.05 Å on average, and its 6 nearest Nb (at first 2.98 to 3.05 Å away) move by under 0.05 Å on average. At a charge of +2, with one unpaired electron and 57% of the atoms' spin on five Nb, its 4 nearest Ir (at first 2.63 Å away) move by under 0.05 Å on average, and its 6 nearest Nb (at first 2.98 to 3.05 Å away) move about 0.05 Å outwards. At a charge of −1, with two unpaired electrons and 52% of the atoms' spin on six Nb, its 4 nearest Ir (at first 2.63 Å away) move by under 0.05 Å on average, and its 6 nearest Nb (at first 2.98 to 3.05 Å away) move by under 0.05 Å on average.", "At a charge of +2 the defect can capture an electron from the conduction-band bottom, which frees 0.60 eV. The atoms then move, by 1.6 amu^½ Å in mass-weighted distance, and give 0.08 eV to phonons, so the emission peaks at 0.52 eV. Of that relaxation, 0.03 eV is the correction for the cell's size, mostly for the ions' polarisation beyond it. The motion and its forces are only those within the cell. They relax too little within the cell for the phonons' energy to be told from noise, but by a classical estimate the band is 0.15 eV wide at half its height at 300 K. As it came, that energy is 18 meV, for a Huang–Rhys factor of 4.6, which is only for information. The two states' parabolas cross 0.84 eV up, which is the classical barrier to capture without light. Any error in HSE06's gap passes into these energies. With so little relaxation the barrier can't be told from noise either. In our tests in GaN, this method's emission peaks were 0.15 to 0.9 eV too low.", "The spin isn't settled, since with two unpaired electrons the charge of +1 lies only about 0.02 eV higher than with none. Not every starting structure settled in the search for a distortion that traps an electron at a charge of +1, so a lower state at a charge of 0 may have been missed.", "These further numbers aren't settled. A state at a charge of 0 isn't counted, since a carrier might trap itself more deeply. If it is counted, then by r²SCAN's own states, at +3, +2, +1, 0, −1, −2 and −3, (+1/0) lies 0.43 eV below the conduction-band bottom, and (0/−1) lies 0.29 eV below the conduction-band bottom.", "Whether a charge more negative than 0 is stable isn't known, since that turns on an energy that this method can't give.", "These numbers aren't settled, and are only for information. The charges that came out stable are +2, +1 and −1. With the Fermi level at the valence-band top, the formation energy came out at 3.11 eV at a charge of +3, 4.15 eV or less at 0, 4.41 eV at −1, 5.60 eV at −2 and 6.91 eV at −3. A bound isn't a run's energy, but that of the next charge with a weakly bound carrier added. Counted from the valence-band top, the runs put the level (+1/−1) at 0.61 eV."], "on_the_method": {"known_error": "This sort of defect wasn't checked systematically, but donors' levels deeper than 0.1 eV were 0.4 eV from measured ones on average, and anion vacancies' 0.6 eV; formation energies were 0.5 eV off for Schottky and Frenkel pairs, nearly all in halides, and a like calculation of neutral oxygen vacancies was 0.8 eV off."}}, "run_times": {"this_property": ["Our DFT code, r²SCAN single point (12 atoms, 36 k-points): 15 s on 4 vCPUs (Intel Xeon).", "Our DFT code, HSE06 single point with band energies (12 atoms, 75 k-points, bands at 4 k-points): 89 s on 16 vCPUs (AMD EPYC).", "Our DFT code, r²SCAN single point with band energies (12 atoms, 75 k-points, bands at 4 k-points): 15 s on 4 vCPUs (Intel Xeon).", "Our DFT code, r²SCAN DFPT permittivity and Born charges with their ground state (12 atoms, 32 k-points): 17 min on 4 vCPUs (Intel Xeon).", "Our DFT code, r²SCAN DFPT Γ-point phonons with their ground state (12 atoms, 32 k-points): 15 min on 16 vCPUs (Intel Xeon).", "pydefect, finite-size charge corrections, 23 runs: 2 to 3 s each on 4 vCPUs (AMD EPYC), summing to 48 s.", "Its runs, timed or not, include those on the perfect crystal, and any on an element, but not those behind its hull of competing phases."]}}